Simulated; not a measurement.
{"formula": "K3Tl2GaBr6", "space_group": "C2/m", "property": "spin–orbit splittings at the band edges", "method": {"name": "r²SCAN with spin–orbit coupling", "program": "dft", "known_error": "In our tests on 11 semiconductors with no atom heavier than tellurium, r²SCAN's split-off energies were typically 5% under the measured ones (in Carrier and Wei, arXiv:cond-mat/0403409), while its gaps are usually too narrow, and its spin splittings have had only one test against measurement (Sakano et al., arXiv:1205.3005)."}, "notes": ["The bands, and so the gap, were made self-consistent with spin–orbit coupling, with no atom moved.", "The crystal has an inversion, which with time reversal keeps every level twofold, so no band's spins are split.", "Coordinates of k are in the reciprocal axes of the conventional cell.", "The remaining notes are on the crystal's structure and ground state.", "Without spin–orbit coupling, the gap in r²SCAN+rVV10 of a halide of Tl or Pb is typically about 10% too narrow.", "With spin–orbit coupling a gap in r²SCAN+rVV10 is usually too narrow, so it needn't be nearer the real one than the gap without."], "caution": "Some of these results are doubtful; see the notes after them.", "structure": {"cell": {"a": 20.128, "b": 4.595, "c": 9.255, "beta": 103.73}, "sites": [["K", "2a", 0, 0, 0], ["K", "4i", 0.3321, 0, 0.6644], ["Tl", "4i", 0.3346, 0, 0.1674], ["Ga", "2c", 0, 0, 0.5], ["Br", "4i", 0.1633, 0, 0.5774], ["Br", "4i", 0.1646, 0, 0.0893], ["Br", "4i", 0.498, 0, 0.7406]], "relaxed_in": "r²SCAN+rVV10", "starting_structure": "a calculated one from the Alexandria database"}, "values": {"r²SCAN_gap_without_the_coupling_eV": 3.5, "r²SCAN_gap_with_the_coupling_eV": 3.34, "valence_top_at": "zone-boundary point k = (1, 0, −0.5)", "conduction_bottom_at": "zone-boundary point k = (1, 0, −0.5)", "valence_spin_splitting_meV": 0, "valence_spin_splitting_coefficient_α_eV_Å": 0, "conduction_spin_splitting_meV": 0, "conduction_spin_splitting_coefficient_α_eV_Å": 0}, "ground_state": {"method": "r²SCAN+rVV10", "program": "dft", "energy_above_hull_meV_per_atom": 63, "magnetic_order": "none"}, "notes_on_the_results": {"notes": ["Without the coupling, the valence edge at the zone-boundary point k = (1, 0, −0.5) has three levels within 241 meV. With it, the second pair of levels there lies 180 meV lower than the first, and the third 232 meV lower. The closest fit to one threefold level has a split-off energy of under 1 meV. That doesn't count as a value, since the fit misses one of the levels by 5.1 meV.", "Without the coupling, the conduction edge isn't a threefold level that lies clear of the other bands, so it gets no split-off energy."]}, "run_times": {"this_property": ["r²SCAN single point, 2 runs (12 atoms): 13 s (24 k-points) and 29 s (96 k-points) on 4 vCPUs (Intel Xeon).", "r²SCAN single point with band energies (12 atoms, 24 k-points, bands at 75 k-points): 13 s on 16 vCPUs (Intel Xeon).", "r²SCAN single point with band energies, 2 runs (12 atoms, 24 k-points): 17 s (bands at 11 k-points) and 20 s (bands at 33 k-points) on 4 vCPUs (Intel Xeon).", "r²SCAN+SOC single point with band energies (12 atoms, 24 k-points, with a search for the band edges over many further k-points): 10 s on 16 vCPUs (AMD EPYC).", "Together these used 11 vCPU-minutes."]}}